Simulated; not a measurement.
{"formula": "Ba2InSbTe5", "space_group": "Pnma", "property": "large polarons", "method": {"name": "r²SCAN+rVV10, by Fröhlich's model and Feynman's solution of it, from the band masses, the Born charges and the vibrations at Γ, with the response to a field in r²SCAN", "program": "dft", "known_error": "In our tests on six simple semiconductors and halides, the electrons' coupling lay within 20% of the value that follows from measurements in five (listed by Devreese, arXiv:cond-mat/0004497) and was half of it in CuCl (whose measured phonon we took from memory), and holes, edges of d or f bands and compounds of Pb, Bi or Po weren't tested."}, "notes": ["Spin–orbit coupling is left out. Where an edge is made of the levels of In or Sb or Te, other than s levels, it can change that carrier's mass severalfold, and the other values change with the mass.", "Masses are in electron masses, at the polar phonons' energy from each band edge, and α is the Fröhlich coupling. The model leaves out short-range forces, which can trap a carrier whatever its α.", "Here k is in the reciprocal vectors of the cell that is given.", "The remaining notes are on the crystal's structure and ground state.", "Without spin–orbit coupling, a narrow gap in r²SCAN+rVV10 of a compound of Sb, Te, Hg or Tl can be too wide as well as too narrow."], "caution": "Some of these results are doubtful; see the notes after them.", "structure": {"cell": {"a": 13.925, "b": 4.596, "c": 20.345}, "sites": [["Ba", "4c", 0.0509, 0.25, 0.1337], ["Ba", "4c", 0.4268, 0.25, 0.1251], ["In", "4c", 0.3228, 0.25, 0.8178], ["Sb", "4c", 0.2683, 0.25, 0.4655], ["Te", "4c", 0.092, 0.25, 0.9628], ["Te", "4c", 0.2595, 0.25, 0.6055], ["Te", "4c", 0.2904, 0.25, 0.2936], ["Te", "4c", 0.3965, 0.25, 0.9487], ["Te", "4c", 0.4992, 0.25, 0.7554]], "relaxed_in": "r²SCAN+rVV10", "starting_structure": "a measured one from the Crystallography Open Database"}, "values": {"electron_frohlich_coupling": null, "electron_polaron_binding_meV": null, "electron_polaron_mass_m_e": null, "hole_frohlich_coupling": null, "hole_polaron_binding_meV": null, "hole_polaron_mass_m_e": null, "mean_longitudinal_polar_phonon_meV": null}, "ground_state": {"method": "r²SCAN+rVV10", "program": "dft", "energy_above_hull_meV_per_atom": 0, "magnetic_order": "none"}, "notes_on_the_results": {"notes": ["A polar vibration is so soft that the coupling depends on small errors in the forces. The lowest polar one lies at 16 cm⁻¹, and its kinetic energy is 48% Te, 37% Ba and 13% Sb. Adding (2.5 meV)² to the square of each vibration's energy changes the coupling by more than our limit of 8%.", "ε∞ is 10.30 and ε₀ is 38.6, and 1/ε∞ − 1/ε₀, as a mean over directions, is 0.0665. The longitudinal polar modes that screen most lie between 7 and 21 meV. One mean stands for them only roughly. Of all this, only ε∞ counts as a value.", "Electrons, at Γ: the conductivity mass is 0.20, and α uses ⟨√m⟩² = 0.21. Summed over the polar modes, α is 1.02, and with a mean phonon of 13 meV the length √(ħ/2mω) is 37.9 Å. The polaron is bound by 13.1 meV, and its mass is 0.24. By direction and band, the masses run from about 0.12 to 0.38 or more, so one mass stands for them only roughly. None of these numbers for the electrons counts as a value, since they rest on that soft vibration.", "Holes, at a point near k = (0, 0.26, 0): the conductivity mass is 0.50, and α uses ⟨√m⟩² = 0.53. Summed over the polar modes, α is 1.62, and with a mean phonon of 13 meV the length √(ħ/2mω) is 23.8 Å. The polaron is bound by 21.0 meV, and its mass is 0.80. With the band's anisotropy, the coupling is taken to add to the polaron's mass as α = 2.40 would in a round band. By direction and band, the masses run from about 0.27 to 1.7 or more, so one mass stands for them only roughly. None of these numbers for the holes counts as a value, since they rest on that soft vibration, and since in r²SCAN+rVV10 another valley at a point near k = (0.49, 0.1, 0.49), or a flat stretch of the band, lies within 0.05 eV of their edge, and the model leaves that out.", "The lowest vibration at Γ, at 16 cm⁻¹, is too near zero to tell whether the crystal would distort.", "With so narrow a calculated gap, ε∞ and a light band's mass can be far off, and the polarons' values with them."]}, "run_times": {"this_property": ["r²SCAN+rVV10 finite-difference Γ-point phonons with their ground state, 2 runs (36 atoms): 31 min (20 k-points) and 57 min (72 k-points) on 16 vCPUs (Intel Xeon).", "r²SCAN DFPT permittivity and Born charges with their ground state (36 atoms, 20 k-points, further k-points of its own for the field's response): 5.2 min on 16 vCPUs (AMD EPYC).", "r²SCAN+rVV10 single point with band energies, 4 runs (36 atoms, 20 k-points): from 23 s (bands at 22 k-points) to 96 s (bands at 56 k-points) on 16 vCPUs, summing to 3.8 min.", "Together these used 26 vCPU-hours."]}}